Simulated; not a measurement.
{"formula": "Ti2PdPt5", "space_group": "Pbam", "property": "plasma frequency and Fermi velocity", "method": {"name": "r²SCAN", "program": "The DFT code and BoltzTraP2 26.3.1", "known_error": "In our tests on 28 metals, its plasma frequencies missed the measured ones by 13% in the median and were mostly too high, most of all in the magnets Fe and FeSn, at 1.7 and 2.6 times the measured."}, "notes": ["BoltzTraP2 interpolated the bands from 2608 irreducible k-points. The sums over the Fermi surface are at 300 K, without spin–orbit coupling. The plasma frequency is Drude's, unscreened. All electrons are taken to have one mean free path λ, which isn't calculated. Correlations that make electrons heavier are left out."], "structure": {"cell": {"a": 5.532, "b": 11.067, "c": 3.923}, "sites": [["Ti", "4g", 0.2477, 0.3747, 0], ["Pd", "2b", 0, 0, 0.5], ["Pt", "2d", 0, 0.5, 0.5], ["Pt", "4g", 0.2488, 0.1242, 0], ["Pt", "4h", 0.0006, 0.7498, 0.5]], "relaxed_in": "r²SCAN", "starting_structure": "a calculated one from the Alexandria database"}, "values": {"plasma_frequency_eV": 2.43, "rms_fermi_velocity_1e5_m_per_s": 4.25, "resistivity_times_mean_free_path_1e-16_ohm_m2": 43.5, "lowest_plasma_frequency_eV": 2.41, "highest_plasma_frequency_eV": 2.44, "resistivity_times_mean_free_path_along_best_axis_1e-16_ohm_m2": 42.7, "resistivity_times_mean_free_path_along_worst_axis_1e-16_ohm_m2": 45.0}, "ground_state": {"method": "r²SCAN", "program": "dft", "energy_above_hull_meV_per_atom": 4, "magnetic_order": "none"}, "notes_on_the_results": {"notes": ["The plasma frequency is 2.44 eV along c, 2.44 along a and 2.41 along b, with a root mean square of 2.43. On their own k-mesh, these sums have 0.19 states per eV and atom at the Fermi level.", "The resistivity times λ is 42.7 × 10⁻¹⁶ Ω m² along a, 42.8 along c and 45.0 along b, with a harmonic mean of 43.5."]}, "run_times": {"this_property": ["r²SCAN single point with band energies, 13 runs (16 atoms, 180 k-points): from 8 s (bands at 64 k-points) to 48 s (bands at 652 k-points) on 16 vCPUs, summing to 6.6 min.", "BoltzTraP2, band interpolation and Boltzmann transport, 5 runs (16 atoms, 12 bands): from 4 s (64 irreducible k-points) to 39 s (2,608 irreducible k-points) on 4 vCPUs (Intel Xeon), summing to 64 s.", "Together these used 1.8 vCPU-hours."]}}